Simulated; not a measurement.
{"series": "The ions of RuF2(CO)ₙ, in the gas", "what_changes": "the number of CO ligands, n", "about": "These values are gathered from the members' own records, and the series may have further members that aren't given here. A pair of members is compared in the methods that have both. The methods disagree on it if two put it in opposite orders, each by more than any stated margin, and it's otherwise too close to tell if one is within that margin. Signs are counted likewise. A percentage is null where the mean size is within the margin. Agreement between methods doesn't show that they're right.", "quantities": [{"quantity": "the vertical ionisation energy, in eV", "methods_and_checks": ["Single points in PySCF, in a triple-zeta basis with diffuse functions (quadruple zeta for CCSD(T)), on ωB97X-D3(BJ) structures, with a shared spin–orbit shift and, unless the value is vertical, zero-point energy. A member may never have been made. The check that follows covers only the members that are marked as within it. On 24 measured vertical ionisation energies of transition metals' compounds (d⁰ and d¹⁰ halides and oxides, metallocenes and two carbonyls), ωB97M-V is off by a mean of 0.22 eV (2.3%), which passes the limit of 5% that was set beforehand, as do its trends."], "members": [{"member": "RuF2", "ωB97M-V": 10.5, "PBE0-D3(BJ)": 10.53, "r²SCAN-D4": 10.35, "B2GP-PLYP-D3(BJ)": 10.59, "CCSD(T)": 10.67}, {"member": "RuF2(CO)", "ωB97M-V": 9.93, "PBE0-D3(BJ)": 9.86, "r²SCAN-D4": 9.65, "B2GP-PLYP-D3(BJ)": 9.9, "CCSD(T)": 9.91}, {"member": "RuF2(CO)2", "note": "The triplet of RuF2(CO)2 lies too close to its singlet to be sure of its spin.", "ωB97M-V": 10.08, "PBE0-D3(BJ)": 10.04, "r²SCAN-D4": 9.88, "B2GP-PLYP-D3(BJ)": 10.2, "CCSD(T)": 10.19}, {"member": "RuF2(CO)4", "ωB97M-V": 9.83, "PBE0-D3(BJ)": 9.79, "r²SCAN-D4": 9.65, "B2GP-PLYP-D3(BJ)": 9.98}], "agreement": {"margin": 0.05, "all methods": {"on_each_member's_sign": {"agree": 4, "disagree": 0}, "on_each_pair's_order": {"agree": 5, "disagree": 1}}, "PBE0-D3(BJ) against ωB97M-V": {"on_each_member's_sign": {"agree": 4, "disagree": 0}, "on_each_pair's_order": {"agree": 6, "disagree": 0}, "mean_difference": -0.03, "mean_absolute_difference_as_percent_of_the_mean_size": 0.4, "mean_absolute_difference_in_changes_between_members_as_percent_of_their_mean_size": 13.9}, "r²SCAN-D4 against ωB97M-V": {"on_each_member's_sign": {"agree": 4, "disagree": 0}, "on_each_pair's_order": {"agree": 5, "disagree": 0, "too_close_to_tell": 1}, "mean_difference": -0.202, "mean_absolute_difference_as_percent_of_the_mean_size": 2.0, "mean_absolute_difference_in_changes_between_members_as_percent_of_their_mean_size": 19.0}, "B2GP-PLYP-D3(BJ) against ωB97M-V": {"on_each_member's_sign": {"agree": 4, "disagree": 0}, "on_each_pair's_order": {"agree": 5, "disagree": 1}, "mean_difference": 0.0825, "mean_absolute_difference_as_percent_of_the_mean_size": 1.0, "mean_absolute_difference_in_changes_between_members_as_percent_of_their_mean_size": 26.4}, "CCSD(T) against ωB97M-V": {"on_each_member's_sign": {"agree": 3, "disagree": 0}, "on_each_pair's_order": {"agree": 3, "disagree": 0}, "mean_difference": 0.0867, "mean_absolute_difference_as_percent_of_the_mean_size": 1.0, "mean_absolute_difference_in_changes_between_members_as_percent_of_their_mean_size": 33.3}}}, {"quantity": "the adiabatic ionisation energy, in eV", "methods_and_checks": ["Single points in PySCF, in a triple-zeta basis with diffuse functions (quadruple zeta for CCSD(T)), on ωB97X-D3(BJ) structures, with a shared spin–orbit shift and, unless the value is vertical, zero-point energy. A member may never have been made. Each ion has the lowest form that any start reached. Other isomers weren't searched for, and may lie lower. The check that follows covers only the members that are marked as within it. On 23 measured adiabatic ionisation energies of transition metals' compounds (small oxides, carbonyls, Cp compounds and three monofluorides), ωB97M-V is off by a mean of 0.22 eV (2.9%), which passes the limit of 5% that was set beforehand, as do its trends."], "members": [{"member": "RuF2", "ωB97M-V": 10.29, "PBE0-D3(BJ)": 10.31, "r²SCAN-D4": 10.21, "B2GP-PLYP-D3(BJ)": 10.4, "CCSD(T)": 10.49}, {"member": "RuF2(CO)", "ωB97M-V": 9.31, "PBE0-D3(BJ)": 9.35, "r²SCAN-D4": 9.33, "B2GP-PLYP-D3(BJ)": 9.37, "CCSD(T)": 9.38}, {"member": "RuF2(CO)2", "note": "The triplet of RuF2(CO)2 lies too close to its singlet to be sure of its spin.", "ωB97M-V": 8.9, "PBE0-D3(BJ)": 9.15, "r²SCAN-D4": 9.36, "B2GP-PLYP-D3(BJ)": 9.26, "CCSD(T)": 9.1}, {"member": "RuF2(CO)4", "ωB97M-V": 9.17, "PBE0-D3(BJ)": 9.32, "r²SCAN-D4": 9.36, "B2GP-PLYP-D3(BJ)": 9.51}], "agreement": {"margin": 0.05, "all methods": {"on_each_member's_sign": {"agree": 4, "disagree": 0}, "on_each_pair's_order": {"agree": 3, "disagree": 1, "too_close_to_tell": 2}}, "PBE0-D3(BJ) against ωB97M-V": {"on_each_member's_sign": {"agree": 4, "disagree": 0}, "on_each_pair's_order": {"agree": 5, "disagree": 0, "too_close_to_tell": 1}, "mean_difference": 0.115, "mean_absolute_difference_as_percent_of_the_mean_size": 1.2, "mean_absolute_difference_in_changes_between_members_as_percent_of_their_mean_size": 18.6}, "r²SCAN-D4 against ωB97M-V": {"on_each_member's_sign": {"agree": 4, "disagree": 0}, "on_each_pair's_order": {"agree": 3, "disagree": 0, "too_close_to_tell": 3}, "mean_difference": 0.147, "mean_absolute_difference_as_percent_of_the_mean_size": 2.0, "mean_absolute_difference_in_changes_between_members_as_percent_of_their_mean_size": 41.5}, "B2GP-PLYP-D3(BJ) against ωB97M-V": {"on_each_member's_sign": {"agree": 4, "disagree": 0}, "on_each_pair's_order": {"agree": 5, "disagree": 1}, "mean_difference": 0.217, "mean_absolute_difference_as_percent_of_the_mean_size": 2.3, "mean_absolute_difference_in_changes_between_members_as_percent_of_their_mean_size": 26.2}, "CCSD(T) against ωB97M-V": {"on_each_member's_sign": {"agree": 3, "disagree": 0}, "on_each_pair's_order": {"agree": 3, "disagree": 0}, "mean_difference": 0.157, "mean_absolute_difference_as_percent_of_the_mean_size": 1.6, "mean_absolute_difference_in_changes_between_members_as_percent_of_their_mean_size": 9.4}}}, {"quantity": "the adiabatic electron affinity, in eV", "methods_and_checks": ["Single points in PySCF, in a triple-zeta basis with diffuse functions (quadruple zeta for CCSD(T)), on ωB97X-D3(BJ) structures, with a shared spin–orbit shift and, unless the value is vertical, zero-point energy. A member may never have been made. Each ion has the lowest form that any start reached. Other isomers weren't searched for, and may lie lower. The check that follows covers only the members that are marked as within it. On 36 measured adiabatic electron affinities of transition metals' compounds (mostly oxides and carbonyls, with only two halides), ωB97M-V is off by a mean of 0.20 eV (9.8%), which passes the limit of 12% that was set beforehand, as do its trends."], "members": [{"member": "RuF2", "ωB97M-V": 2.02, "PBE0-D3(BJ)": 1.82, "r²SCAN-D4": 1.88, "B2GP-PLYP-D3(BJ)": 2.0, "CCSD(T)": 2.01}, {"member": "RuF2(CO)", "ωB97M-V": 2.68, "PBE0-D3(BJ)": 2.66, "r²SCAN-D4": 2.75, "B2GP-PLYP-D3(BJ)": 3.01, "CCSD(T)": 2.91}, {"member": "RuF2(CO)2", "note": "The triplet of RuF2(CO)2 lies too close to its singlet to be sure of its spin.", "ωB97M-V": 3.24, "PBE0-D3(BJ)": 3.29, "r²SCAN-D4": 3.29, "B2GP-PLYP-D3(BJ)": 3.5, "CCSD(T)": 3.39}, {"member": "RuF2(CO)4", "note": "RuF2(CO)4⁻ has 1 stretched or broken Ru–C bond (3.50 Å). Without the long bond, its pieces are C3F2O3Ru (Hirshfeld charge -0.91) and CO (Hirshfeld charge -0.09). So this value isn't comparable with an intact ion's. The methods disagree on the form of RuF2(CO)4⁻: another is lower in PBE0-D3(BJ) and r²SCAN-D4, by up to 0.24 eV.", "ωB97M-V": 1.52, "PBE0-D3(BJ)": 1.65, "r²SCAN-D4": 1.75, "B2GP-PLYP-D3(BJ)": 1.77}], "agreement": {"margin": 0.05, "all methods": {"on_each_member's_sign": {"agree": 4, "disagree": 0}, "on_each_pair's_order": {"agree": 6, "disagree": 0}}, "PBE0-D3(BJ) against ωB97M-V": {"on_each_member's_sign": {"agree": 4, "disagree": 0}, "on_each_pair's_order": {"agree": 6, "disagree": 0}, "mean_difference": -0.01, "mean_absolute_difference_as_percent_of_the_mean_size": 4.2, "mean_absolute_difference_in_changes_between_members_as_percent_of_their_mean_size": 18.2}, "r²SCAN-D4 against ωB97M-V": {"on_each_member's_sign": {"agree": 4, "disagree": 0}, "on_each_pair's_order": {"agree": 6, "disagree": 0}, "mean_difference": 0.0525, "mean_absolute_difference_as_percent_of_the_mean_size": 5.2, "mean_absolute_difference_in_changes_between_members_as_percent_of_their_mean_size": 19.4}, "B2GP-PLYP-D3(BJ) against ωB97M-V": {"on_each_member's_sign": {"agree": 4, "disagree": 0}, "on_each_pair's_order": {"agree": 6, "disagree": 0}, "mean_difference": 0.205, "mean_absolute_difference_as_percent_of_the_mean_size": 9.1, "mean_absolute_difference_in_changes_between_members_as_percent_of_their_mean_size": 18.2}, "CCSD(T) against ωB97M-V": {"on_each_member's_sign": {"agree": 3, "disagree": 0}, "on_each_pair's_order": {"agree": 3, "disagree": 0}, "mean_difference": 0.123, "mean_absolute_difference_as_percent_of_the_mean_size": 4.9, "mean_absolute_difference_in_changes_between_members_as_percent_of_their_mean_size": 19.7}}}, {"quantity": "the peak of the total cross section for ionisation by electrons, in Å²", "methods_and_checks": ["The binary-encounter-Bethe (BEB) model, on PySCF's Hartree–Fock orbitals with its threshold moved to DFT's ionisation energy, or on G₀W₀'s levels from ωB97X-D3(BJ). Both have core potentials beyond Ne. On 1 measured peak cross section of a transition metal's compound, BEB on Hartree–Fock's levels is off by 0.30 Å² (2.0%), but that is too few to judge."], "members": [{"member": "RuF2", "BEB on Hartree–Fock's levels": 6.28, "BEB on G₀W₀'s levels": 7.77}, {"member": "RuF2(CO)", "BEB on Hartree–Fock's levels": 8.64, "BEB on G₀W₀'s levels": 10.7}, {"member": "RuF2(CO)2", "note": "The triplet of RuF2(CO)2 lies too close to its singlet to be sure of its spin.", "BEB on Hartree–Fock's levels": 11.0, "BEB on G₀W₀'s levels": 13.4}, {"member": "RuF2(CO)4", "BEB on Hartree–Fock's levels": 15.8, "BEB on G₀W₀'s levels": 19.3}], "agreement": {"BEB on G₀W₀'s levels against BEB on Hartree–Fock's levels": {"on_each_member's_sign": {"agree": 4, "disagree": 0}, "on_each_pair's_order": {"agree": 6, "disagree": 0}, "mean_difference": 2.36, "mean_absolute_difference_as_percent_of_the_mean_size": 22.7, "mean_absolute_difference_in_changes_between_members_as_percent_of_their_mean_size": 20.6}}}, {"quantity": "the mean static electronic polarisability, in Å³", "methods_and_checks": ["ωB97M-V without its VV10 term, in PySCF, with all electrons in x2c-TZVPPall and diffuse functions. The polarisability is the electronic part alone, from the dipole in small static fields. The check that follows covers only the members that are marked as within it. On 16 measured polarisabilities (of hydrides, halides, three metallocenes and OsO4), ωB97M-V is off by a mean of 0.31 Å³ (3.6%), which passes the limit of 6% that was set beforehand, as do its trends."], "members": [{"member": "RuF2", "ωB97M-V": 4.79}, {"member": "RuF2(CO)", "ωB97M-V": 7.13}, {"member": "RuF2(CO)2", "note": "The triplet of RuF2(CO)2 lies too close to its singlet to be sure of its spin.", "ωB97M-V": 9.08}, {"member": "RuF2(CO)4", "ωB97M-V": 13.7}]}]}